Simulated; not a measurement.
{"film": "amorphous Ga–Zn oxide (Ga:Zn = 1:1)", "defect": "an oxygen vacancy", "series": "Oxygen vacancies in amorphous Ga–Zn oxide (Ga:Zn = 1:1), from site to site", "method": "Plane-wave PAW DFT in our DFT code, at the one k-point (¼, ¼, ¼) and at the film's own fixed lattice. r²SCAN found the structures, with the middle of a smooth cutoff at 330 eV in the searches and then at 540 eV. HSE06, DD-PBE0 and HISS are single points at those structures, at 510 eV. DD-PBE0 has 1/ε∞ = 0.306 of exact exchange, by the film's calculated ε∞, and HISS is a double range-separated hybrid. An even number of electrons was relaxed without spin, and then tested for a lower magnetic state in r²SCAN, but in the hybrids only at saddles with a narrow gap. \"HSE06, relaxed\" is no single point, but has each structure converged again in HSE06. At each charge DFT relaxed starting structures about the site, and for a full shell that stayed there a learned potential proposed more. The lowest form at the site was taken, which needn't be the lowest in the cell. Where hops were searched, it then settled, step by step, into any lower minimum that it reaches with its electrons kept, either over less than 0.2 eV or, if that minimum is no hop away, by a way no higher than its lowest hop. Values are for the settled form unless they say otherwise. A vacancy lies at that O site of the perfect film which is left over when all O are matched to those by the least movement, so it can move while trapped electrons stay on some of the same metals. An ionised one often settles at another site, and its main level then includes that move. Annealing, which wasn't done, would let an ionised one find lower sites and the glass close up further about it, and so raise its levels. A formation energy has the Fermi level at the conduction edge, counts O from ½O₂ and H from ½H₂ at rest, and has Kumagai and Oba's correction for a charge's images. A level (q/q′) is the Fermi level at which those charges tie. Levels are counted from the same method's conduction edge in the perfect cell, with its atoms at rest, so a negative one is in the gap and a positive one in the band. That edge is at Γ, from a 2×2×2 mesh. Electrons that spread over more than a quarter of the atoms are the band's, and give no value. Atoms' shares and charges, lengths and harmonic wavenumbers are r²SCAN's. A free energy adds the ideal gas and three modes for each atom that comes or goes, and no other change in the film's vibrations or edges. To see whether the glass itself had relaxed, each full shell's form was undone, with any missing O put back in the best of up to 25 holes. A form one hop away wasn't, and may include such a gain. It's the end of one of the lowest few hops, and others may end lower. In, Ga and Zn count as bonded to O within 2.65, 2.35 and 2.5 Å, and to H within 2.45, 2.2 and 2.25. A bond to O is broken or made if it passes that by 0.15 Å on both sides. Coordinates are in Å from the O, the vacant site, the H or the middle of two H.", "film's_making": "The film is modelled by 8 cubic, periodic and stoichiometric cells of 162 atoms, with no surface and no hydrogen of their own. A learned potential cooled each from a melt, at 10 K/ps from 1,900 to 700 K, at no pressure. r²SCAN relaxed the cells to zero pressure, though a cube keeps a shear stress of about 1 GPa, and aged them: it put a vacancy (neutral, and +2) or a proton at each O, or a hydride beside each metal atom, relaxed, undid that and relaxed again, and kept any form that was over 0.04 eV lower with no O–O or metal–metal bond. A wider search can still find lower ones. A sputtered or ALD film isn't made so, and its structure may differ.", "known_errors": "At 34 sites r²SCAN's search was repeated with twice the effort and another seed. Of their 60 forms, 49 kept their energy within 0.05 eV. Seven came out lower, by up to 0.4 eV (about 30% of r²SCAN's gap), and four higher, by up to 0.75. Forms in five compositions were relaxed again in cells eight times as large, in r²SCAN at the lower cutoff and with no new search. Some bare vacancies then gave their electrons to the band, and fell by 0.4 to 1.5 eV (30% of r²SCAN's gap or more), so the small cell can hold forms that a film wouldn't. They were all three neutral ones whose filled level lay within 0.3 eV of the conduction edge, three of 13 from there to 0.7, and seven of nine at +1 within 0.6, but none of 13 deeper forms. With electrons kept at the defect, 39 levels moved by 0.05 eV (root mean square; 4% of that gap), and 81 formation energies by 0.06, but 20 others, in which more than five atoms move over 0.5 Å, by 0.18 (15%). At the same structures, 16 r²SCAN levels differed in VASP by 0.04 eV, and 40 formation energies by 0.07 (root mean squares; 3 and 5% of the gap). From each method's conduction edge, 29 levels lay on average 0.57 eV higher in r²SCAN than in the RPA with G₀W₀'s edge, and 0.40 higher in HSE06 (19 and 14% of G₀W₀'s gap). DD-PBE0's and HISS's differed from the RPA's by 2 and 5% of it (root mean squares), though their gaps are 17% wider. Where the ionised vacancy barely stays at its site, how far it settles depends on the search. ", "lab_check": "We found no measured thermodynamic level or formation energy of this defect in an amorphous film, so those and their trends with composition are unchecked. In crystalline ZnO, each method makes the vacancy deep, with no stable +1 charge, as is observed. Its filled level's depth there was 32% (1.0 eV) less than its absorption peak's energy in HSE06, which misses our bar of 0.8 eV, and 9 to 11% less in DD-PBE0 and HISS. With no bar set, 53 neutral vacancies' filled levels in amorphous InGaZnO₄ were compared with the mean optical depths of states in two sorts of transistor, which were put down to vacancies only by comparison with DFT. On average HSE06's were 17 and 31% too shallow, DD-PBE0's 36 and 13% too deep, and HISS's within 15%. HSE06's gap of amorphous InGaZnO₄ is 21% under measured ones, and DD-PBE0's and HISS's are 8 to 9% over.", "cell": {"atoms": "Ga36 Zn36 O90", "side_Å": 12.69, "film's_density_g/cm³": 5.17}, "site": "cell 7, site 116 (Ga2Zn), an O that was chosen at random, apart from its cell's others", "that_O_in_the_perfect_film": {"its_metals_(and_how_many_O_each_has)": "Ga at 1.83 Å (5 O), Ga at 1.84 Å (4 O), Zn at 1.98 Å (4 O)", "Bader_charge_e": -1.32, "electron's_potential_energy_over_the_mean_at_O_eV": -0.26, "atoms_within_3.5_Å_xyz": "O 0.00 0.00 0.00; Ga 0.91 -0.05 1.59; Ga -1.34 1.22 -0.34; Zn 0.27 -1.27 -1.50; O -0.39 0.86 2.80; O 1.02 0.00 -2.78; O -1.48 1.45 -2.16; O -1.16 2.74 0.71; O -3.03 0.60 0.19; O 0.47 -1.56 2.63; O -1.57 -2.11 -1.71; O 2.13 1.27 2.03; O 2.79 -1.19 1.27; O 1.83 -2.45 -1.31"}, "cell's_gap_eV": {"r²SCAN": 1.85, "HSE06": 3.09, "DD-PBE0": 4.35, "HISS": 3.98, "HSE06, relaxed": 3.12}, "calculated_static_permittivity_in_the_correction": 10.8, "charges": [{"charge": "+2", "starting_structures": "28, of which 3 went to another place or bonding", "film's_change": {"furthest_move": "O by 1.72 Å", "move_over_0.5_Å": "7 O, 2 Zn and 1 Ga", "bonds_broken": "1 Ga–O and 4 Zn–O", "bonds_made": "4 Ga–O and 4 Zn–O"}, "atoms_within_3.5_Å_xyz": "O -0.48 1.53 0.95; Ga 0.73 0.26 1.85; Ga -1.77 1.63 -0.39; O 0.05 -1.34 2.35; Zn 0.23 -1.61 -2.20; O 1.02 0.03 -2.74; O -1.53 1.46 -2.19; O -3.14 0.50 0.11; O -1.59 -2.13 -1.76; O 1.81 -2.39 -1.32; O 2.14 1.38 2.07; O 2.86 -1.23 1.34", "formation_energy_eV": {"r²SCAN": 5.66, "HSE06": 6.18, "DD-PBE0": 7.33, "HISS": 7.35, "HSE06, relaxed": 6.2}, "of_which_the_images'_correction_in_r²SCAN_eV": 0.49, "a_lower_form_one_hop_away": {"hop": "the vacancy moves", "barrier_in_r²SCAN_eV": 0.42, "formation_energy_eV": {"r²SCAN": 3.7, "HSE06": 4.09, "DD-PBE0": 5.18, "HISS": 5.03, "HSE06, relaxed": 4.12}}}, {"charge": "+1", "starting_structures": "6, of which 1 gave electrons to the conduction band", "trapped_electrons": {"of_the_highest_filled_level": "Ga with 4 O has 38% (and gains 0.55 e), Zn with 3 O has 13% (and gains 0.13 e)", "closest_of_those_metals": "Ga–Zn at 3.31 Å, against 3.38 in the perfect film"}, "film's_change": {"furthest_move": "O by 1.54 Å", "move_over_0.5_Å": "7 O, 1 Ga and 1 Zn", "bonds_broken": "1 Ga–O and 3 Zn–O", "bonds_made": "3 Ga–O and 3 Zn–O"}, "trapped_electrons'_Kohn–Sham_level_eV": {"r²SCAN": -1.31, "HSE06": -1.99, "DD-PBE0": -3.13, "HISS": -2.65, "HSE06, relaxed": -2.0}, "formation_energy_eV": {"r²SCAN": 5.57, "HSE06": 5.82, "DD-PBE0": 6.43, "HISS": 6.57, "HSE06, relaxed": 5.84}, "of_which_the_images'_correction_in_r²SCAN_eV": 0.12}, {"charge": "0", "starting_structures": "26", "trapped_electrons": {"in_a_bond_whose_level_is_mixed_with_r²SCAN's_highest_valence_state,_or_lies_under_it": "Ga with 3 O (and gains 0.70 e), Ga with 3 O (and gains 0.58 e)", "closest_of_those_metals": "Ga–Ga at 2.54 Å, against 3.22 in the perfect film"}, "film's_change": {"furthest_move": "Zn by 0.56 Å", "move_over_0.5_Å": "1 Zn"}, "atoms_within_3.5_Å_xyz": "Ga 0.52 0.22 1.44; Ga -1.21 1.13 -0.18; Zn 0.28 -1.58 -1.95; O -1.41 1.41 -2.02; O 0.38 -1.39 2.49; O 1.06 -0.03 -2.73; O -2.98 0.55 0.22; O 2.00 1.27 1.97; O -1.56 -2.13 -1.73; O -0.43 1.02 2.98; O -1.37 2.77 0.82; O 2.92 -1.24 1.22; O 1.87 -2.52 -1.35; Ga 0.05 1.43 -3.17", "trapped_electrons'_Kohn–Sham_level_eV": {"HSE06": -2.84, "DD-PBE0": -4.0, "HISS": -3.56, "HSE06, relaxed": -2.82}, "formation_energy_eV": {"r²SCAN": 4.32, "HSE06": 4.2, "DD-PBE0": 4.3, "HISS": 4.58, "HSE06, relaxed": 4.19}}], "level_(+2/0)_from_the_conduction_edge_eV": {"r²SCAN": -0.67, "HSE06": -0.99, "DD-PBE0": -1.52, "HISS": -1.39, "HSE06, relaxed": -1.01}, "that_level_with_the_lower_forms_one_hop_away_eV": {"r²SCAN": 0.31, "HSE06": 0.05, "DD-PBE0": -0.44, "HISS": -0.22, "HSE06, relaxed": 0.03}, "stable_charge_at_the_conduction_edge,_before_any_hop": {"r²SCAN": "0", "HSE06": "0", "DD-PBE0": "0", "HISS": "0", "HSE06, relaxed": "0"}, "those_methods_agree_on_it": true, "levels_with_every_charge_at_the_chosen_site_eV": {"(+2/+1)": {"r²SCAN": -0.1, "HSE06": -0.35, "DD-PBE0": -0.91, "HISS": -0.78, "HSE06, relaxed": -0.36}, "(+1/0)": {"r²SCAN": -1.25, "HSE06": -1.63, "DD-PBE0": -2.13, "HISS": -1.99, "HSE06, relaxed": -1.65}}, "correlation_energy_U_there,_the_second_electron's_level_less_the_first's_eV": {"r²SCAN": -1.15, "HSE06": -1.28, "DD-PBE0": -1.22, "HISS": -1.21, "HSE06, relaxed": -1.28}, "notes": ["In r²SCAN, HSE06 and relaxed HSE06, the other charge is the stable one after that hop."], "note_on_the_runs": "A run of rough relaxations has up to four, with the time of all and the steps of the longest.", "run_times": ["rough r²SCAN relaxations of a search, in our DFT code, 28 runs (161 to 162 atoms): 108 to 3,226 s each on 4 vCPUs (AMD EPYC, Intel Xeon).", "relaxations with a learned potential, and not DFT, 2 runs (161 atoms): 4 to 6 s each on one shared H100.", "r²SCAN relaxation and single point, in our DFT code, 3 runs (161 atoms): 255 to 634 s each on 8 vCPUs (AMD EPYC, Intel Xeon).", "single points in HSE06, DD-PBE0, HISS, with the search for lower states, in our DFT code, 3 runs (161 atoms): 42 to 68 s each on one H100.", "HSE06 relaxation and single point, in our DFT code, 3 runs (161 atoms): 22 to 44 s each on one H100.", "the molecule O₂ in each method, in our DFT code (2 atoms): 79 s on one H200.", "r²SCAN force constants by finite differences, in our DFT code (162 atoms): 176 s on 8 vCPUs (AMD EPYC).", "rough r²SCAN relaxations of a search, in our DFT code (162 atoms): 8 s on one H200.", "r²SCAN relaxation and single point, in our DFT code (162 atoms): 11 s on one H200.", "single points in HSE06, DD-PBE0, HISS, with the search for lower states, in our DFT code (162 atoms): 34 s on one H200.", "HSE06 relaxation and single point, in our DFT code (162 atoms): 17 s on one H200.", "single points in r²SCAN, HSE06, DD-PBE0, HISS, with the search for lower states, in our DFT code (162 atoms): 113 s on one H200.", "single points in HSE06, with the search for lower states, in our DFT code (162 atoms): 30 s on one H200."]}